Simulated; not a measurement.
{"formula": "Ag3P11", "space_group": "Cm", "property": "point defect", "of": {"defect": "P vacancy", "site": ["P", "4b", 0.3333, 0.2775, 0.2676]}, "method": {"name": "DD-RSH-CAM supercell at one k-point, with the atoms held where r²SCAN left them after a search in PBEsol, and corrected for its size", "program": "VASP 6.6.1, with our DFT code for the band gap and the permittivities, and pydefect 0.10.1 for the correction"}, "notes": ["Only the nearest neighbours are listed, so longer bonds may be left out."], "caution": "Some of these results are doubtful; see the notes after them.", "structure": {"cell": {"a": 13.049, "b": 7.587, "c": 6.637, "beta": 118.92}, "sites": [["Ag", "2a", 0, 0, 0], ["Ag", "2a", 0.2921, 0, 0.0269], ["Ag", "2a", 0.589, 0, 0.7982], ["P", "2a", 0.0832, 0, 0.7245], ["P", "2a", 0.4917, 0, 0.0485], ["P", "2a", 0.8104, 0, 0.0399], ["P", "4b", 0.0209, 0.2443, 0.5272], ["P", "4b", 0.0802, 0.2713, 0.2622], ["P", "4b", 0.2627, 0.3507, 0.498], ["P", "4b", 0.3333, 0.2775, 0.2676]], "relaxed_in": "r²SCAN", "starting_structure": "a measured one from the Crystallography Open Database"}, "values": {"host_band_gap_eV": 1.47, "stable_charges": [1, -1], "further_charges_may_be_stable": true, "transition_levels": [{"charges": "+1/-1", "above_valence_band_eV": 0.97, "below_conduction_band_eV": 0.49}]}, "ground_state": {"method": "r²SCAN", "program": "our DFT code", "energy_above_hull_meV_per_atom": 0, "magnetic_order": "none"}, "notes_on_the_results": {"notes": ["Charges from +3 to −1 were calculated, in a supercell of 56 atoms whose images lie 10.1 Å apart. There, at one mean-value k-point, away from Γ, VASP relaxed 17 defect structures with PBEsol, and then, with r²SCAN, the best at each charge that the defect held. A relaxation stops, often at its first step in the second functional, once it is predicted to gain under 4 meV more in the first or 8 meV in the second, and that gain is counted. One that runs out of steps may have up to 50 meV left. The size correction (after Kumagai and Oba) uses a static permittivity of 10.5 to 11.4 by axis. Of three sites it is on the one that is lowest at a charge of +1, by 0.03 and 0.77 eV in PBEsol. Its other charges were started only there, and on another site its levels may differ. Of the seven sites that P has, only three were calculated.", "VASP then ran DD-RSH-CAM on three of the defect's structures and on the perfect cell, with the atoms held. Those are the states that were stable in r²SCAN or might become so, and the hybrid hasn't tested any other charge. The valence-band top is the perfect cell's highest level, moved by r²SCAN's step from its k-point to the true top, and the gap of 1.5 eV is DD-RSH-CAM's by our DFT code. DD-RSH-CAM's share of exact exchange falls from 100% at short range to 10% at long range, which is the inverse of the crystal's electronic permittivity, and is half way between at 0.4 Å.", "As the Fermi level rises through the gap, the defect's charge seems to go from +1 to −1. (+1/−1) lies 0.97 eV above the valence-band top and 0.49 eV below the conduction-band bottom. It takes more than one electron at once (negative U), and there the charge 0 lies 0.17 eV higher.", "Counting from the valence-band top, the study from r²SCAN's energies, in HSE06's gap of 1.4 eV, has (+1/−1) at 0.86 eV. That puts (+1/−1) 0.58 eV below HSE06's conduction-band bottom.", "At a charge of +1, one P atom nearby moves 1.7 Å, to lie between two empty sites, and then has 3 P at 2.22 to 2.31 Å. At a charge of −1, its 3 nearest P (at first 2.19 to 2.22 Å away) move by 0.2 to 0.6 Å inwards, and its nearest Ag (at first 2.54 Å away) moves about 0.5 Å outwards, and two P have formed a bond of 2.27 Å.", "The study in r²SCAN has these doubts, which the hybrid hasn't tested. A separate search, for the crystal's neutral vacancies, which our DFT code relaxed from a learned potential's guesses, found this defect lower, with a formation energy at the valence-band top of 1.16 eV at a charge of 0, though perhaps on another site. So a stable charge or a level may be missing or wrong here.", "The remaining notes are on the crystal's structure and ground state.", "At its size, the gap in r²SCAN is typically 20 to 40% too narrow, by our tests, and can be under half the real one."], "on_the_method": {"known_error": "This sort of defect wasn't checked systematically, but donors' levels deeper than 0.1 eV were 0.4 eV from measured ones on average, and anion vacancies' 0.2 eV."}}, "run_times": {"this_property": ["Our DFT code, r²SCAN DFPT permittivity and Born charges with their ground state (14 atoms, 75 k-points, further k-points of its own for the field's response): 61 s on 16 vCPUs (AMD EPYC).", "Our DFT code, RPA@r²SCAN dielectric matrix at one q-point with its ground state (14 atoms, 2 k-points, 1,200 empty bands, 150 eV screening cutoff): 37 s on 16 vCPUs (Intel Xeon).", "Our DFT code, DD-RSH-CAM single point (14 atoms, 48 k-points): 2.5 min on 16 vCPUs (Intel Xeon).", "Our DFT code, DD-RSH-CAM's screened stand-in single point with band energies (14 atoms, 48 k-points, bands at 2 k-points): 1.7 min on 16 vCPUs (AMD EPYC).", "Our DFT code, r²SCAN single point (14 atoms, 30 k-points): 5 s on 4 vCPUs (AMD EPYC).", "Our DFT code, HSE06 single point with band energies (14 atoms, 48 k-points, bands at 2 k-points): 5.2 min on 16 vCPUs (Intel Xeon).", "Our DFT code, r²SCAN single point with band energies (14 atoms, 75 k-points, bands at 4 k-points): 10 s on 4 vCPUs (AMD EPYC).", "Our DFT code, r²SCAN DFPT Γ-point phonons, permittivity and Born charges with their ground state (14 atoms, 75 k-points, further k-points of its own for the field's response): 99 s on 16 vCPUs (AMD EPYC).", "pydefect, finite-size charge corrections, 18 runs: 2 to 5 s each on 4 vCPUs, summing to 46 s.", "Its runs, timed or not, include those on the perfect crystal, and the semilocal search for the defect's structures."]}}